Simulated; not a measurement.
{"property": "capture of carriers at a defect's level", "host": "α-Al₂O₃", "formula": "Al2O3", "space_group": "R-3c", "defect": "Hf on a site of Al next to Zn on a site of Al", "symbol": "Hf_Al–Zn_Al", "level": "(0/-1)", "series": ["Capture at the levels of Hf_Al–Zn_Al in α-Al₂O₃", "Capture at the (0/-1) level of Hf_Al in α-Al₂O₃, alone and with a neighbouring defect", "Capture at the (0/-1) level of Zn_Al in α-Al₂O₃, alone and with a neighbouring defect"], "method": "Every value is calculated by DFT, and not measured, in our plane-wave PAW DFT code. Each is under its method's name: the screened hybrid HSE06; DD-r²SCAN, which is r²SCAN with a share of 1/ε∞ = 0.322 of unscreened exact exchange; the middle-range hybrid HISS; or plain r²SCAN, whose gap is too narrow. The cell has 190 sites, on r²SCAN's lattice, with one mean-value k-point and smooth cutoffs centred on 510 eV (HSE06 and HISS) and 540 eV (DD-r²SCAN and r²SCAN). Each charge's start came from a search of many sites, shapes and spins in r²SCAN and HSE06, on an earlier build. HSE06 relaxed those starts. To find two states that a downhill path joins, one charge's structure is then given the other charge and relaxed. Each method relaxed both states at those spins, and followed each along the line through the minima, with closed shells kept unpolarised. Lower electronic states were searched for at both minima's structures, and not at the other points. The points take a looser SCF tolerance than the default, which moved a test's energy by under 0.2 meV. Where the carrier leaves its orbital on the defect, the difference of the two curves is extended as a straight line. Levels have Kumagai and Oba's correction (Phys. Rev. B 89, 195205), and count from that method's own band edges. The ions beyond the cell are added, as a second vibration that a point charge displaces, to the relaxation energies, Huang–Rhys factors, light, barriers and cross-sections. Cross-sections follow Alkauskas, Yan and Van de Walle (Phys. Rev. B 90, 075202), on each method's anharmonic curves. All take HSE06's electron–phonon coupling with the bands within 26 meV of the edge, uncorrected for the cell's charge, and a point charge's Sommerfeld factor at HSE06's harmonic mean mass. That analysis is by our own code. There is no spin–orbit coupling, dispersion term, vibrational entropy or narrowing of the gap by vibrations.", "lab_check": {"result": "This kind missed most of the marks that were set before it was compared with measurements. Only its levels passed. The figures are HSE06's, mostly for Si, Ge and GaN, and no gate oxide or silicon nitride was checked.", "levels": "Passed in HSE06 and DD-r²SCAN, and missed in the other two. 55 of 57 were found, and missed by 0.13 eV on average (10% of the gap), and by up to 0.67. DD-r²SCAN's missed by 0.13, HISS's by 0.18 and r²SCAN's by 0.28. Differences within a host missed by 0.14 eV, which is 90% of their mean size, though those over 0.2 eV had the right sign in 93% of pairs. The only three in oxides (Ga₂O₃ and ZnO) were all about 0.4 eV too shallow (34 to 71% of their depth). HSE06's gaps of GaN and AlN are 8% too narrow, and the other hybrids' 5 to 16% too wide. Oxides' gaps may be further off.", "relaxation_energies": "Missed. 20 were too large by 0.17 eV on average (53% of the measured mean), as an offset and not a factor, and the other hybrids' were larger still. In GaN about 0.07 eV of that comes from how the measured ones are defined. Changes within a host were good to 28%, and those over 0.1 eV had the right sign in 96% of pairs. Ten phonon energies were 37% too low, largely as they leave out the ions beyond the cell.", "light": "Missed. All 16 energies were too low, by 0.45 eV on average (17%; DD-r²SCAN's missed by 12% and HISS's by 11%) and by up to 1.3 in ZnO, though changes over 0.2 eV within a host all had the right sign. Ten widths in GaN were within 11% on average, but their order was unreliable.", "cross_sections": "Missed badly. 30 of 44 got a value. The 16 that release under three times their relaxation energy were off by a median factor of 10, and by up to 10⁵. The other 14 were off by a median factor of about 6,000, and by up to 10¹⁰ or more, nearly all too low, as were all 7 at attractive centres.", "barriers": "Missed. The cross-sections' own had a value for only 11, which missed by 0.02 eV on average, or as much as their size. Of the 16 classical barriers on the curves, 8 were under 0.1 eV, and the rest were 0.12 to 2.3 eV. So a high barrier or a small cross-section here doesn't show that the real capture is slow."}, "known_error": "A random sample, of 69 levels of 25 defects, was repeated in HSE06 in a cell about twice as large, at one k-point. In gaps over 2 eV the levels moved by 0.3% of the gap on average, the relaxation energies by 1.5% of their mean and the barriers by 5% of theirs. In narrower gaps those were 1.3%, 7% and 27%, the last mostly in a few cases. Cross-sections typically moved under twofold, but at worst by over 10⁵ (in Ge). By the later, fuller set of those repeats, about one in nine distances between the minima, and one in seven Huang–Rhys factors, moved by 10% or more. Searching 26 crossings in all coordinates changed their barriers by about 20% of their mean, and lowered 5 by over 0.1 eV. In a small cell, VASP's HSE06 repeated 172 sums of the two relaxation energies to 0.3% of their mean in the wider gaps, and to 0.5% in the narrower. In one more it ended in another electronic state, and was 55% higher. A barrier that rests on an extended curve is rough. Searching 61 defects again, with three times the random moves, found a lower state at 7 of their 183 stable charges (4%).", "definitions": "Q is the mass-weighted distance along the straight line from the higher charge's minimum (x = 0) to the lower's (x = 1). A charge's relaxation energy is its energy at the other's structure above its own minimum. Its phonon energy is from the cell's curvature along Q about that minimum, and its Huang–Rhys factor counts the phonons in its relaxation. A barrier on the curves is the least classical energy at which the two states meet, with the carrier at its band's edge. Tunnelling or a crossing off the line can make a real activation energy far lower, and a repulsive centre's field adds to it. Marcus's is (released − λ)²/4λ, for the mean relaxation energy λ, where the two are within twofold. A capture is inverted if it releases more than the final charge's relaxation energy. Light's energies are vertical ones, between the level and that band's edge. They're given where they lie in the gap and both charges keep the carrier on the defect, and don't show that it glows. A width is at half height, for a Gaussian. It takes one vibration along the line for all those in the cell, and so is narrower than they would give wherever soft and stiff ones both take part. A cross-section is for direct capture by many phonons alone, into one final structure, and is the coefficient over √(3kT/m), with the density-of-states mass. It leaves out capture through excited or hydrogen-like states, other vibrations, Auger capture and light, so a real one can be far larger. The carrier is taken to be in its band, though many oxides trap holes by themselves. A host's atom between the sites, with an empty site beside it, has sometimes just swung aside by about 1 Å, with its bonds whole. A small v is a vacancy.", "notes_with_values_in_HSE06_unless_they_name_another_method": ["Some of these results are doubtful; see the notes after them."], "band_gap_eV": {"HSE06": 8.11, "DD-r²SCAN": 10.15, "HISS": 9.45, "r²SCAN": 7.15}, "level_above_valence_band_eV": {"HSE06": 7.35, "DD-r²SCAN": 8.36, "HISS": 8.01, "r²SCAN": 6.49}, "distance_between_the_minima_u½Å": {"HSE06": 1.7, "DD-r²SCAN": 1.75, "HISS": 1.7, "r²SCAN": 3.14}, "longest_move_of_an_atom_Å": {"HSE06": 0.16, "DD-r²SCAN": 0.16, "HISS": 0.16, "r²SCAN": 0.19}, "part_of_each_relaxation_energy_from_ions_beyond_the_cell_eV": 0.39, "states": [{"charge": 0, "net_spin_μB": 0, "structure_in_HSE06": "One Hf lies on a 6-fold site of Al, with 6 O at 2.02 to 2.05 Å. One Zn lies 0.32 Å from a 6-fold site of Al, with 6 O at 1.90 to 2.30 Å. Those two atoms are 2.92 Å apart.", "relaxation_energy_eV": {"HSE06": 1.19, "DD-r²SCAN": 1.22, "HISS": 1.22, "r²SCAN": 1.63}, "phonon_energy_meV": {"HSE06": 48, "DD-r²SCAN": 48, "HISS": 49, "r²SCAN": 33}, "Huang_Rhys_factor": {"HSE06": 20.0, "DD-r²SCAN": 21.0, "HISS": 20.0, "r²SCAN": 41.0}}, {"charge": -1, "net_spin_μB": 1, "structure_in_HSE06": "One Hf lies on a 6-fold site of Al, with 6 O at 2.08 to 2.11 Å. One Zn lies on a 6-fold site of Al, with 6 O at 1.94 to 2.26 Å. Those two atoms are 2.77 Å apart.", "relaxation_is_a_rough_one_from_an_extended_curve_in": "r²SCAN", "relaxation_energy_eV": {"HSE06": 1.16, "DD-r²SCAN": 1.23, "HISS": 1.22, "r²SCAN": 1.21}, "phonon_energy_meV": {"HSE06": 48, "DD-r²SCAN": 48, "HISS": 49, "r²SCAN": 31}, "Huang_Rhys_factor": {"HSE06": 20.0, "DD-r²SCAN": 21.0, "HISS": 21.0, "r²SCAN": 30.0}}], "electron_capture": {"reaction": "Hf_Al–Zn_Al(0) + e⁻ → Hf_Al–Zn_Al(-1)", "centre": "neutral", "energy_released_eV": {"HSE06": 0.77, "DD-r²SCAN": 1.79, "HISS": 1.43, "r²SCAN": 0.66}, "barrier_rests_on_an_extended_curve_in": "DD-r²SCAN, HISS and r²SCAN", "barrier_on_the_curves_eV": {"HSE06": 0.04, "DD-r²SCAN": 0.06, "HISS": 0.01, "r²SCAN": 0.08}, "Marcus's_barrier_eV": {"HSE06": 0.04, "DD-r²SCAN": 0.06, "HISS": 0.01, "r²SCAN": 0.1}, "emitted_light_eV": {"DD-r²SCAN": 0.56, "HISS": 0.21}, "absorbed_light_that_frees_the_carrier_eV": {"HSE06": 1.96, "DD-r²SCAN": 3.01, "HISS": 2.65, "r²SCAN": 2.29}, "direct_multiphonon_cross_section_at_300_K_cm²": {"HSE06": 3.2e-15, "DD-r²SCAN": 2.8e-15, "HISS": 8e-15, "r²SCAN": 2.9e-15}, "its_range_among_the_hybrids_in_decades": 0.5, "in_HSE06": {"coupling_eV_per_u½Å": 0.055, "coupling_taken_at": "Hf_Al–Zn_Al(-1)", "Sommerfeld_factor_at_300_K": 1.0, "coefficient_at_300_K_cm³_per_s": 6.1e-08, "cross_section_cm²": {"150 K": 4.5e-15, "450 K": 2.7e-15}, "its_activation_energy_near_300_K_eV": -0.01}}, "hole_capture": {"reaction": "Hf_Al–Zn_Al(-1) + h⁺ → Hf_Al–Zn_Al(0)", "centre": "attractive", "energy_released_eV": {"HSE06": 7.35, "DD-r²SCAN": 8.36, "HISS": 8.01, "r²SCAN": 6.49}, "barrier_on_the_curves_eV": {"HSE06": "over 2.5", "DD-r²SCAN": "over 2.5", "HISS": "over 2.5", "r²SCAN": "over 2.5"}, "Marcus's_barrier_eV": {"HSE06": "over 2.5", "DD-r²SCAN": "over 2.5", "HISS": "over 2.5", "r²SCAN": "over 2.5"}, "emitted_light_eV": {"HSE06": 6.15, "DD-r²SCAN": 7.14, "HISS": 6.79, "r²SCAN": 4.87}, "its_width_at_0_K_eV": {"HSE06": 0.67, "DD-r²SCAN": 0.67, "HISS": 0.68, "r²SCAN": 0.68}, "absorbed_light_that_frees_the_carrier_eV": {"DD-r²SCAN": 9.59, "HISS": 9.24}, "doubts_on_the_cross_section": "In HSE06 the capture releases over three times its relaxation energy, where one vibration gives far too little, and other routes usually take over. An attractive centre often captures much faster through its hydrogen-like states.", "direct_multiphonon_cross_section_at_300_K_cm²": {"HSE06": "under 1e-24", "DD-r²SCAN": "under 1e-24", "HISS": "under 1e-24", "r²SCAN": "under 1e-24"}, "in_HSE06": {"coupling_eV_per_u½Å": 0.015, "coupling_taken_at": "Hf_Al–Zn_Al(0)", "Sommerfeld_factor_at_300_K": 15.0}}, "agreement_between_methods": {"the_level_lies": {"in the gap's upper half": "HSE06, DD-r²SCAN, HISS and r²SCAN"}, "the_lower_barrier_on_the_curves_is": {"the electron's": "HSE06, DD-r²SCAN, HISS and r²SCAN"}, "the_electron's_capture_is": {"not inverted": "HSE06 and r²SCAN", "inverted": "DD-r²SCAN and HISS"}, "the_hole's_capture_is": {"inverted": "HSE06, DD-r²SCAN, HISS and r²SCAN"}, "range_of_λ_among_the_hybrids_as_percent_of_its_mean": 4}, "atoms_in_HSE06": {"orbital_that_takes_the_carrier": "By Löwdin's projections at x = 0.5 and one k-point, which can make like atoms differ, it has 77% on Hf1 (mostly d), and 1% on the half of the atoms that is furthest from the defect.", "bonds_and_near_distances_that_change_most_Å_from_0_to_-1": ["O4–Al1 2.029 → 1.963", "O6–Al2 2.029 → 1.963", "Al3–O5 2.029 → 1.963", "O8–Hf1 2.050 → 2.112", "O9–Hf1 2.050 → 2.112", "O7–Hf1 2.050 → 2.112"], "columns": "atom | place at x = 0, in Å from the defect's middle | move to x = 1, in Å | moments at x = 0 and 1, in μB | Bader charges likewise", "nearest_atoms": ["Hf1 | 0.00 0.00 1.46 | 0.00 0.00 0.00 | 0.00 0.61 | 2.75 2.22", "Zn1 | 0.00 0.00 -1.46 | 0.00 0.00 0.16 | 0.00 0.05 | 1.36 1.34", "O1 | -1.02 1.51 -2.02 | 0.00 -0.02 0.01 | 0.00 0.00 | -1.63 -1.64", "O2 | -0.79 -1.64 -2.02 | 0.01 0.01 0.01 | 0.00 0.00 | -1.63 -1.64", "O3 | 1.81 0.13 -2.02 | -0.02 0.01 0.01 | 0.00 0.00 | -1.63 -1.64", "O4 | 1.79 -0.11 2.40 | 0.08 -0.02 -0.03 | 0.00 0.03 | -1.62 -1.66", "O5 | -0.99 -1.49 2.40 | -0.05 -0.06 -0.03 | 0.00 0.03 | -1.62 -1.66", "O6 | -0.80 1.60 2.40 | -0.03 0.08 -0.03 | 0.00 0.03 | -1.62 -1.66", "O7 | 0.83 -1.38 0.19 | 0.04 -0.08 0.01 | 0.00 0.04 | -1.58 -1.61", "O8 | -1.61 -0.03 0.19 | -0.09 0.01 0.01 | 0.00 0.04 | -1.58 -1.61", "O9 | 0.78 1.41 0.19 | 0.05 0.07 0.01 | 0.00 0.04 | -1.58 -1.61", "Al1 | 2.47 -1.43 1.01 | 0.00 0.01 0.01 | 0.00 0.01 | 2.58 2.58", "Al2 | 0.00 2.86 1.01 | -0.01 0.00 0.01 | 0.00 0.01 | 2.58 2.58", "Al3 | -2.48 -1.43 1.01 | 0.00 0.00 0.01 | 0.00 0.01 | 2.58 2.58"]}, "curves_in_HSE06": {"columns": "x | Q in u½Å | the cell's energy in eV above its own minimum, of Hf_Al–Zn_Al(0) | of Hf_Al–Zn_Al(-1). Brackets mark a point that the curve leaves out, as one charge's electrons are changing their state there or before it, and a dash one that wasn't obtained.", "points": ["-1.77 | -3.01 | 2.604 | –", "-1.30 | -2.22 | 1.403 | –", "-0.86 | -1.46 | 0.603 | –", "-0.42 | -0.71 | 0.142 | (1.329)", "0.00 | 0.00 | 0.000 | 0.766", "0.25 | 0.42 | 0.050 | 0.437", "0.50 | 0.85 | 0.201 | 0.195", "0.75 | 1.27 | 0.451 | 0.049", "1.00 | 1.70 | 0.799 | 0.000", "1.42 | 2.42 | 1.607 | 0.141", "1.87 | 3.18 | 2.763 | 0.601", "2.33 | 3.95 | 4.252 | 1.401", "2.81 | 4.77 | 6.146 | 2.601"]}, "repeats": {"HSE06_in_80_sites_at_one_k_point": {"level_above_valence_band_eV": 7.39, "distance_u½Å": 1.58, "relaxation_energies_eV": [1.23, 1.18], "barriers_eV": {"electron": 0.05, "hole": "over 2.5"}, "sum_of_that_cell's_own_two_relaxation_energies_at_those_structures_eV": {"HSE06 in our DFT code": 1.363, "HSE06 in VASP 6.6.1, at 600 eV": 1.375, "the RPA on HSE06's orbitals, in our DFT code, for which one k-point is rough, above all in a narrow gap": 1.372}}, "HSE06_in_380_sites_at_one_k_point": {"level_above_valence_band_eV": 7.33, "distance_u½Å": 1.77, "relaxation_energies_eV": [1.2, 1.15], "barriers_eV": {"electron": 0.03, "hole": "over 2.5"}, "cross_sections_at_300_K_cm²": {"electron": 5.1e-15, "hole": "under 1e-24"}}}, "host_crystal": {"primitive_cell_Å": ["-4.7596 0.0000 0.0000", "2.3798 -4.1219 0.0000", "-2.3798 1.3740 4.3321"], "supercell_matrix": [[-2, -3, -1], [0, 2, -1], [3, 0, -1]], "nearest_image_Å": 12.7, "means_over_directions_in_r²SCAN": {"optical_permittivity": 3.1, "static_permittivity": 10.1, "mean_longitudinal_optical_phonon_meV": 108}, "masses_of_one_band_and_valley_in_HSE06": {"electron": {"density_of_states": 0.38, "harmonic_mean": 0.38}, "hole": {"density_of_states": 2.1, "harmonic_mean": 0.9}}}, "notes_on_the_results": {"notes_with_values_in_HSE06_unless_they_name_another_method": ["This Hf_Al–Zn_Al(-1) lies 0.02 eV above the lowest that was found at that charge. The level between the two charges' lowest states is at 7.32 eV from the valence band's edge.", "When the lowest Hf_Al–Zn_Al(-1) was given a hole, it relaxed to a state 0.13 eV above the lowest Hf_Al–Zn_Al(0)."]}, "run_times": ["HSE06 relaxation and search for lower electronic states in our DFT code, 4 runs (190 atoms): 25 to 61 s each on one H100.", "HSE06 in our DFT code: both charges' relaxations, the points of both curves, and the searches for lower electronic states, 3 runs (80 to 380 atoms): 100 to 496 s each on one H100.", "HSE06 relaxation of the perfect supercell, and band edges in the primitive cell, in our DFT code, 3 runs (80 to 380 atoms): 9 to 22 s each on one H200.", "HSE06 electron–phonon couplings with the band edges in our DFT code, 2 runs (190 to 380 atoms): 116 to 470 s each on one H100.", "DD-r²SCAN in our DFT code: both charges' relaxations, the points of both curves, and the searches for lower electronic states (190 atoms): 312 s on one H100.", "DD-r²SCAN relaxation of the perfect supercell, and band edges in the primitive cell, in our DFT code (190 atoms): 14 s on one H200.", "HISS in our DFT code: both charges' relaxations, the points of both curves, and the searches for lower electronic states (190 atoms): 335 s on one H100.", "HISS relaxation of the perfect supercell, and band edges in the primitive cell, in our DFT code (190 atoms): 28 s on one H200.", "r²SCAN in our DFT code: both charges' relaxations, the points of both curves, and the searches for lower electronic states (190 atoms): 1,504 s on 32 vCPUs (Intel Xeon Platinum 8259CL).", "r²SCAN relaxation of the perfect supercell, and band edges in the primitive cell, in our DFT code (190 atoms): 12 s on 32 vCPUs (AMD EPYC).", "two points in the RPA on HSE06's orbitals in our DFT code, in the small cell, 2 runs (80 atoms): 92 to 134 s each on one H100."]}